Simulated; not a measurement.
{"formula": "RbCu2ThCl8", "space_group": "P-1", "property": "magnetic ground state among collinear orders", "method": {"name": "r²SCAN+rVV10", "program": "dft", "known_error": "On insulators without a U in our tests, it told rightly whether a magnet has a net moment or is an antiferromagnet in 124 of 135, missed measured ordered moments by 0.4 μB on average, and gave an order to 9 of 22 that really have none. Its competing phases and elements may have used any of our builds. Put on one zero, their energies agreed within 0.13 meV per atom in nine of ten, but about one magnetic run in fifty ended in another state."}, "notes": ["The moments are spins alone, and a site's is that within a sphere whose radius is about 0.4 of its atom's shortest bond.", "A label such as Cl3 counts that element's sites, in the structure's order.", "The values with spin–orbit coupling rest on a further run, with no atom moved and the spins started along c. All the others leave it out.", "r²SCAN binds monovalent Cu in halides too weakly against divalent Cu and the metal, by 0.3 to 0.5 eV for each Cu atom in our tests against measurement. So it makes the real CuCl, CuBr and CuI unstable, and halides with less Cu too stable.", "Without a U, the gap in r²SCAN+rVV10 of a compound with moments on an open d shell can be several times too narrow."], "caution": "Some of these results are doubtful; see the notes after them.", "structure": {"cell": {"a": 6.946, "b": 6.554, "c": 8.91, "alpha": 59.97, "beta": 83.19, "gamma": 70.99}, "sites": [["Rb", "1a", 0, 0, 0], ["Cu", "2i", 0.4456, 0.08, 0.1402], ["Th", "1b", 0, 0, 0.5], ["Cl", "2i", 0.1989, 0.6648, 0.4094], ["Cl", "2i", 0.1563, 0.3117, 0.2079], ["Cl", "2i", 0.3701, 0.2751, 0.8508], ["Cl", "2i", 0.3195, 0.8869, 0.7049]], "relaxed_in": "r²SCAN+rVV10", "starting_structure": "a calculated one from the Alexandria database"}, "values": {"magnetic_order": "antiferromagnetic", "kind_of_order_is_decided_in_this_method": true, "net_moment_μB_per_formula_unit": 0.0, "site_moments_μB": {"Cu": [0.34, -0.34], "Cl3": [0.1, -0.1]}, "with_spin_orbit": {"sizes_of_spin_moments_μB": {"Cu": 0.33}}, "without_it_on_the_same_k_points": {"sizes_of_spin_moments_μB": {"Cu": 0.34}}, "list_of_orders": [{"order": "the ground state's order (spins opposed in none of the Cu–Cu pairs at 3.09 Å, all at 5.06 Å, none at 6.06 Å and all at 6.53 Å)", "energy_meV_per_magnetic_atom": -1.4}, {"order": "spins opposed in none of the Cu–Cu pairs at 3.09 Å, all at 5.06 Å, all at 6.06 Å and all at 6.53 Å", "energy_meV_per_magnetic_atom": -1.2}, {"order": "spins opposed in none of the Cu–Cu pairs at 3.09 Å, all at 5.06 Å, all at 6.06 Å and none at 6.53 Å", "energy_meV_per_magnetic_atom": -0.6}, {"order": "spins opposed in none of the Cu–Cu pairs at 3.09 Å, none at 5.06 Å, all at 6.06 Å and all at 6.53 Å", "energy_meV_per_magnetic_atom": -0.6}, {"order": "parallel spins", "energy_meV_per_magnetic_atom": 0}, {"order": "spins opposed in all of the Cu–Cu pairs at 3.09 Å, all at 5.06 Å, none at 6.06 Å and all at 6.53 Å", "energy_meV_per_magnetic_atom": 63}]}, "ground_state": {"method": "r²SCAN+rVV10", "program": "dft", "energy_above_hull_meV_per_atom": 100}, "notes_on_the_results": {"notes": ["By their coarse meshes of k-points, the list's energies can be several meV off.", "The crystal's relaxation moved far from the starting structure.", "The crystal's strongest bonds, judged by their lengths, formed layers before its relaxation, and now form a three-dimensional network.", "Spins are parallel out to 3.09 Å, and opposed in all of the Cu–Cu pairs at 5.06 Å and in none at 6.06 Å. The spins form (012) layers 1.2 to 3.1 Å apart, two up and two down.", "This is the lowest state found from 23 collinear starts. The list's distances and energies, per Cu, are from rougher runs with fewer k-points, on the structure relaxed from parallel spins. With the full k-points, and relaxed only where that promised a gain, this state lies 1.3 meV per Cu below parallel spins. Relaxing this order promised next to no gain, so its structure is the one to which the parallel start relaxed. The list leaves out further states, from −0.6 up. In the list, the state at +63 is a metal."]}}